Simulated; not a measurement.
{"formula": "Cu2CdSnSe3S", "space_group": "Cm", "property": "surface energy and work function", "of": {"face": "(0 1 0)", "termination": "half a plane of Cu2Se2, with CdSnSeS at 1.97 Å beneath it as cut"}, "method": {"name": "r²SCAN on a slab", "program": "dft", "known_error": "In our r²SCAN tests, work functions were 0.2 eV too low on average and up to 0.7 (37 faces of 16 crystals), and five elements' mean surface energies within 21% of measurement; compounds' are untested."}, "notes": ["The surface stress is rough: in our test on one face of a metal, it went from 0.8 to 1.9 N/m with the mesh and the thickness.", "The cut leaves half of one plane on each side, and a face that ends in a whole plane can have very different values.", "The cut breaks 8.6 Cu–Se (2.43 to 2.45 Å) and 4.3 Cd–Se (2.65 Å) bonds per nm², for the two new faces together.", "The slab is bare and stoichiometric. A learned potential (PET-OMat) chose its cut and starting positions, from which r²SCAN relaxed it. A reconstruction may have been missed, and no other thickness was tried.", "The values leave out spin–orbit coupling.", "The remaining notes are on the crystal's structure and ground state.", "r²SCAN puts Cu's and Ag's filled d levels too high, so such a compound's gap is typically 0.6 to 1.1 eV too narrow, and can close."], "caution": "Some of these results are doubtful; see the notes after them.", "structure": {"cell": {"a": 8.172, "b": 8.185, "c": 6.962, "beta": 125.59}, "sites": [["Cu", "4b", 0, 0.2357, 0], ["Cd", "2a", 0.4854, 0, 0.4789], ["Sn", "2a", 0.9977, 0, 0.4849], ["Se", "2a", 0.6104, 0, 0.2018], ["Se", "4b", 0.1355, 0.2452, 0.7686], ["S", "2a", 0.0995, 0, 0.2129]], "relaxed_in": "r²SCAN", "starting_structure": "a calculated one from the Open Quantum Materials Database", "slab": {"atoms": 24, "thickness_A": 12.3, "surface_cell": {"a": 6.96, "b": 7.0, "gamma": 108.4}}}, "values": {"surface_energy_J_per_m2": 0.52, "work_function_eV": null, "tensile_surface_stress_averaged_over_directions_N_per_m": 0.1, "outer_atoms_move_out_from_slab_middle_A": {"Cu": -0.71, "Se": 0.3}}, "ground_state": {"method": "r²SCAN", "program": "dft", "energy_above_hull_meV_per_atom": 13, "magnetic_order": "none"}, "notes_on_the_results": {"notes": ["The crystal has next to no gap, but the slab has one of 0.61 eV, and its Fermi level is taken at the middle of that. So its levels are unreliable, and aren't given as values.", "Another cut of this face gives 0.46 J/m², as the mean of its two sides."]}, "run_times": {"this_property": ["The learned potential PET-OMat, first guess at the structure, which DFT may not use (8 atoms): 10 s on 4 vCPUs (AMD EPYC).", "The learned potential PET-OMat, screening and relaxations of candidate slabs, 3 runs (at most 112 atoms): from 59 s (1 face) to 4.1 min (13 faces) on 16 vCPUs, summing to 6.1 min.", "r²SCAN relaxation in a fixed cell (24 atoms, 49 k-points, cell with vacuum, 4 steps): 2.1 min on 16 vCPUs (Intel Xeon).", "r²SCAN single point (24 atoms, 100 k-points, cell with vacuum): 7 s on one H100 GPU.", "r²SCAN single point (8 atoms, 1,200 k-points): 71 s on 4 vCPUs (AMD EPYC 9R45).", "r²SCAN single point with band energies (24 atoms, 100 k-points, bands at 38 k-points, cell with vacuum): 1.9 min on 16 vCPUs (AMD EPYC).", "r²SCAN relaxation in a fixed cell, 4 runs (cell with vacuum): from 76 s (24 atoms, 36 k-points, 7 steps) to 5.0 min (48 atoms, 24 k-points, 7 steps) on 16 vCPUs (AMD EPYC), summing to 12 min.", "r²SCAN single point, 6 runs: from 42 s (8 atoms, 1,024 k-points) to 3.4 min (48 atoms, 48 k-points, cell with vacuum) on 16 vCPUs (AMD EPYC), summing to 12 min.", "r²SCAN single point with band energies, 2 runs (cell with vacuum): 86 s (24 atoms, 64 k-points, bands at 20 k-points) and 4.1 min (48 atoms, 48 k-points, bands at 17 k-points) on 16 vCPUs (AMD EPYC).", "Together these used 11 vCPU-hours and 7 s of an H100.", "These runs were for 5 cuts of its faces together."]}}